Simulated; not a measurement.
{"formula": "RbGa3", "space_group": "I-4m2", "property": "second-order optical susceptibility", "method": {"name": "r²SCAN perturbation theory to third order, for the electrons at low frequency with the ions held", "program": "The DFT code, with our own scripts for the figures over directions", "known_error": "The error of these figures isn't known, since our tests against measurement counted no such run."}, "notes": ["The response has local fields but no excitons, and keeps r²SCAN's own gap, which is about 0.7 eV on its k-mesh, though a mesh can miss the band edges."], "caution": "Some of these results are doubtful; see the notes after them.", "values": {"powder_d_pm_per_V": null, "largest_d_with_pump_and_harmonic_polarised_alike_pm_per_V": null}, "structure": {"cell": {"a": 6.296, "c": 14.94}, "sites": [["Rb", "2a", 0, 0, 0], ["Rb", "4f", 0, 0.5, 0.1278], ["Ga", "2b", 0, 0, 0.5], ["Ga", "8i", 0.2071, 0, 0.2236], ["Ga", "8i", 0.3068, 0, 0.3911]], "relaxed_in": "r²SCAN", "starting_structure": "a calculated one from the Materials Project"}, "ground_state": {"method": "r²SCAN", "program": "dft", "energy_above_hull_meV_per_atom": 0, "magnetic_order": "none"}, "notes_on_the_results": {"notes": ["This run failed a check, so its figures are only in these notes, as calculated, and aren't given as values. In r²SCAN the least direct gap is only 0.60 eV, under our limit of 0.7 eV, below which a response of third order depends strongly on the gap, and may not be converged.", "d = χ⁽²⁾/2 in pm/V, with x, y and z along a, b and c: d₃₁ = +421, and symmetry gives the rest.", "Kurtz and Perry's root mean square over orientations, as for a powder, is 356 pm/V. With the pump and its harmonic polarised alike, d reaches 486 pm/V, at θ = 55° from z and φ = 0° from x.", "The electrons' refractive index at low frequency is 5.334 for light polarised across c and 4.512 along it. Miller's ratio, the powder's d over the cube of the mean susceptibility of 24.8, is 0.023 pm/V. The run bounds its own numerical error at 1.41 pm/V in an entry of d.", "The remaining notes are on the crystal's structure and ground state.", "In r²SCAN, a gap as narrow as this crystal's is often half the real one, or less."]}, "run_times": {"this_property": ["r²SCAN DFPT Raman tensors and χ⁽²⁾ with their ground state (12 atoms, 4×4×4 k-mesh, 7×7×7 k-mesh for the density and further k-points of its own for the field's response): 59 min on 16 vCPUs (Intel Xeon)."]}}